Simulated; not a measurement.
{"formula": "HfTi5Ru6", "space_group": "Immm", "property": "Mössbauer parameters", "of": {"nucleus": "99Ru"}, "method": {"name": "r²SCAN", "program": "dft", "known_error": "In our tests its isomer shifts missed 11 measured ones by 0.06 mm/s on average, of a range of 1.9."}, "notes": ["The parameters are for atoms at rest. Velocities are for the γ ray of 89.4 keV. The coupling is eQVzz, for the excited level's tabulated quadrupole moment Q of +231 mb (Stone, IAEA, INDC(NDS)-0833, 2021). A site's number counts its element's sites in the structure's order.", "The isomer shift is against Ru metal, from the density at the nucleus by a straight line that is fitted to the measured shifts of 11 sites. Four of those are complex ions, which we calculated in salts of our own choice. We haven't compared this nucleus's calculated couplings with measured ones.", "Spin–orbit coupling is left out, which can move the gradients at and beside Hf. In our tests it moved some heavy elements' by next to nothing, and Bi's in Bi₂Se₃ by over half."], "values": {"sites": {"Ru1": {"isomer_shift_mm_per_s": 0.0, "quadrupole_coupling_mm_per_s": 0.09, "Vzz_1e21_V_per_m2": 1.2, "asymmetry": 0.17, "Vzz_axis": "along a"}, "Ru2": {"isomer_shift_mm_per_s": 0.01, "quadrupole_coupling_mm_per_s": 0.1, "Vzz_1e21_V_per_m2": 1.27, "asymmetry": 0.26, "Vzz_axis": "at 13° to its shortest bond (to Ti)"}}, "mean_isomer_shift_mm_per_s": 0.0}, "structure": {"cell": {"a": 4.376, "b": 6.199, "c": 13.13}, "sites": [["Hf", "2a", 0, 0, 0], ["Ti", "2d", 0.5, 0, 0.5], ["Ti", "4i", 0, 0, 0.3334], ["Ti", "4j", 0.5, 0, 0.1692], ["Ru", "4h", 0, 0.2436, 0.5], ["Ru", "8l", 0, 0.253, 0.1689]], "relaxed_in": "r²SCAN", "starting_structure": "a calculated one from the Alexandria database"}, "ground_state": {"method": "r²SCAN", "program": "dft", "energy_above_hull_meV_per_atom": 20, "magnetic_order": "none"}, "notes_on_the_results": {"notes": ["At Ru1, a coarser mesh of k-points changes the quadrupole coupling by 0.01 mm/s.", "At Ru2, a coarser mesh of k-points changes the quadrupole coupling by 0.01 mm/s.", "By Löwdin's projections, Ru1's d orbitals hold 7.43 electrons, and dxy + dx²−y² − (dxz + dyz)/2 − dz² is −0.01, with z along the axis of Vzz; Ru2's d orbitals hold 7.42 electrons, and dxy + dx²−y² − (dxz + dyz)/2 − dz² is −0.01, with z along the axis of Vzz. These counts move charge from anions to cations, so they compare only between sites with like neighbours, and to about 0.03 electron. A positive imbalance makes Vzz more positive, but uneven p orbitals, which aren't counted, often outweigh it."]}, "run_times": {"this_property": ["r²SCAN single point with electric field gradients (12 atoms, 1,125 k-points): 23 s on 16 vCPUs (AMD EPYC).", "r²SCAN single point with electric field gradients (12 atoms, 480 k-points): 33 s on 4 vCPUs (AMD EPYC).", "r²SCAN single point (12 atoms, 480 k-points): 45 s on 4 vCPUs (AMD EPYC).", "Together these used 11 vCPU-minutes."]}}